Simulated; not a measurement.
{"formula": "CaLa2Zn2", "space_group": "Cmcm", "property": "optical response and colour of a metal", "method": {"name": "r²SCAN", "program": "dft", "known_error": "In our tests on 21 metals, its reflectance near 633 nm missed the measured one by 4 percentage points in the median, but by 19 to 28 in copper, TiN and AuAl₂, and in an earlier test by 38 in VN."}, "notes": ["The spectrum is that of independent particles, without local fields or spin–orbit coupling. The free electrons' damping isn't calculated, but taken as 0.1 eV. The transitions between bands are smeared by 0.1 eV, and their lifetimes, which would smooth peaks and dips, are left out.", "A reflectance is a flat surface's at normal incidence, and the colour is that of its mirror reflection in daylight. They and ε are means over polarisations. The film is free-standing and has that mean ε, and the sunlight is AM1.5G. The sphere is far smaller than the wavelength, and a value for a range is a mean over photon energy.", "r²SCAN misplaces the f levels of La, so the transitions from or to them are unreliable.", "The lowest plasmon is taken as the first energy at which ε₁ rises through zero with an ε₂ under 2, or under 5 if that zero is sharp. The strongest peak of energy loss can lie far higher. Over 8 eV ε₁ often grazes zero, so the plasmon can be many eV wide, and another zero could have counted. Its energy hasn't been tested against measurement."], "structure": {"cell": {"a": 3.688, "b": 28.475, "c": 5.353}, "sites": [["Ca", "4c", 0, 0.14, 0.25], ["La", "4c", 0, 0.7714, 0.25], ["La", "4c", 0, 0.954, 0.25], ["Zn", "4c", 0, 0.3614, 0.25], ["Zn", "4c", 0, 0.5487, 0.25]], "relaxed_in": "r²SCAN", "starting_structure": "a calculated one from the Alexandria database"}, "values": {"unscreened_plasma_energy_of_free_electrons_eV": 2.64, "least_unscreened_plasma_energy_over_polarisations_eV": 2.21, "polarisation_of_plasmon_and_onset": "along a", "lowest_plasmon_eV": 11.35, "interband_onset_eV": null, "reflectance_percent": {"450 nm": 62, "550 nm": 64, "633 nm": 64, "650 nm": 64}, "permittivity_at_633_nm": {"ε1": -9.4, "ε2": 19}, "interband_ε2": {"0.5 eV": 92, "0.75 eV": 62, "1 eV": 42, "1.25 eV": 32, "1.5 eV": 27, "2 eV": 18, "3 eV": 7.3, "5 eV": 3.9}, "plasmonic_quality_−ε1/ε2_at_633_nm": 0.5, "colour_CIELAB": {"L*": 84, "a*": -2, "b*": 2, "C*": 2}, "sunlight_absorbed_by_an_opaque_piece_percent": 34, "daylight_through_a_10_nm_film_percent": 26, "width_of_hyperbolic_range_eV": 0.0, "absorption_of_a_small_sphere_in_water_um2_per_um3": {"400 to 700 nm": 22, "700 to 1350 nm": 4.6}, "mean_interband_ε2_from_800_to_2500_nm": 47}, "ground_state": {"method": "r²SCAN", "program": "dft", "energy_above_hull_meV_per_atom": 50, "magnetic_order": "none"}, "notes_on_the_results": {"notes": ["The free electrons' plasma energy is 2.64 eV (2.9 along a, 2.2 along b and 2.8 along c). The plasmon is given for light polarised along a, where the crystal conducts best. With the transitions between bands, the lowest plasmon lies at 11.35 eV, where that polarisation's ε₁ rises through zero and ε₂, with the free electrons' part, is 0.30.", "For light polarised along a, the ε₂ of the transitions between bands is already over 1 at 0.3 eV, the lowest energy that is looked at, so no onset is given. A clear window, in which it stays under 1 just above the plasmon, is looked for only where the plasmon lies under 5 eV.", "At 633 nm, depending on the polarisation, it reflects 70% along a, 61% along b and 61% along c, a contrast of 9 points.", "The absorption of a small sphere of it in water has no strong, clear peak between 0.5 and 5 eV, but rises to 133 μm² per μm³ by 5 eV. The sphere's plasmon needs ε₁ near −3.5 and a small ε₂."]}, "run_times": {"this_property": ["r²SCAN single point with independent-particle optics (10 atoms, 336 k-points, 168-point k-mesh for the optics, 194 bands, k·p interpolation between the k-points): 4.7 min on 4 vCPUs (Intel Xeon)."]}}